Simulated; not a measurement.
{"formula": "AlP", "crystal": "AlP", "space_group": "F-43m", "property": "how much a point defect lowers the lattice thermal conductivity", "of": {"defect": "O between the atoms", "charge": 0, "unpaired_electrons": 0, "masses_amu": {"O": 16.0}, "1e20_per_cm3_as_percent_of_the_atoms": 0.2}, "series": ["Defects between the atoms in AlP, at a charge of 0, as scatterers of heat", "O between the atoms in AlP, at each charge, as a scatterer of heat", "O between the atoms in different crystals, at a charge of 0, as a scatterer of heat"], "method": {"programs": "VASP 6.6.1 for the forces, phono3py 4.13 for three-phonon scattering and the Boltzmann equation, FourPhonon 1.3 for four-phonon scattering, and our own scripts for the sum over the three lowest branches, isotope scattering (by Tamura's formula), relaxations, force constants and T-matrix", "steps": ["The defect's spin and starting structure were taken from a separate search of ours in VASP, among several structures. By that search's energies in r²SCAN, set against HSE06's band edges, this is its stable charge for Fermi levels from 0 to 1.71 eV above the valence-band top, in a gap of 2.28 eV.", "It was relaxed in r²SCAN in supercells of 64 and 216 sites, and from r²SCAN's structure in HSE06 and in PBEsol in 64, each at that method's own lattice constants. Since one k-point can distort a defect in the small supercell, r²SCAN relaxed it there with 4 symmetric ones, and the force that one alone then leaves was taken out of the other two methods' relaxations. Its distances and stretching constants are given for the large supercell in r²SCAN, and for the small one in the other two.", "In each of those, force constants were calculated for the guest and its first neighbours, and for any far-moved or spin-bearing atoms and their neighbours, by moves of ±0.02 Å, with symmetry used for equivalent atoms. HSE06 and PBEsol take the change from the small supercell to the large one from r²SCAN. Further out, to about 11 Å, the change in the force constants comes from the defect's strain and the pure crystal's third-order constants.", "Each phonon's rate of scattering is the T-matrix's, which holds to all orders for one defect in an endless crystal (after Mingo and others, 2010). It's averaged over the defect's orientations, multiplied by the concentration, and added to the phonon's other rates. A rate that is given for a frequency is a weighted mean over the phonons within about 12% of it, each scaled to it as the fourth power (or within about 20% and as the square, for the pure crystal's). So near a sharp resonance it can be far from the rate at that very frequency. Mass and bonds interfere, so their separate parts don't add up to the whole. A resonance here is a frequency at which one scattering channel's phase shift rises through an odd multiple of π/2, where that channel scatters as strongly as it can. It may be sharp or very broad, and is counted only if the shift goes on by at least 0.1π before it falls back. The shifts are found with the crystal's spectrum smoothed over about 0.2% of its highest frequency, so a resonance that needs a sharper feature of that spectrum, such as a flat band's edge, isn't counted. In 200 tests on coarser grids of frequencies and wavevectors, 96% gave the same result within 3%. In the others the lowest resonance moved by up to 60%, or was found on only one grid.", "The pure crystal was relaxed in each method, at 0 K and with no thermal expansion. HSE06's was relaxed in r²SCAN with the hybrid's change in the forces and stress added, as found in a supercell of 64 atoms.", "Its harmonic force constants come from moving each atom by ±0.02 Å, in r²SCAN in a supercell of 216 atoms. HSE06's and PBEsol's are those, plus the method's own difference from r²SCAN in 64 atoms. Each supercell has one k-point, away from Γ, and a cutoff of 420 eV. The dipoles' long-range part has VASP's Born charges in PBEsol, and the electronic permittivity in r²SCAN from our DFT code. It's multiplied by 1.00 in HSE06 and 0.90 in PBEsol, as fitted to their distant force constants.", "Its third- and fourth-order constants were fitted to the forces in small, randomly shaken supercells, in r²SCAN and in PBEsol. HSE06 has no fit of its own. It takes r²SCAN's, with the third order multiplied by 1.00, the ratio of the two methods' cubic forces in one shaken supercell.", "The conductivity is the lattice's alone, with three-phonon, four-phonon and natural isotope scattering, and is a mean over directions unless one is named. Relaxation times were summed over a mesh of 29,791 wavevectors, except in the three lowest branches, which our own script summed over 6,000 distinct ones that crowd towards Γ. There the three- and four-phonon rates are interpolated, with the three-phonon ones near Γ calculated on meshes two and four times as fine. For longer waves than were calculated, both are taken to fall as the square of the frequency. What the full solution of the Boltzmann equation adds to the relaxation times' result was taken from a mesh of 9,261 wavevectors, and the tunnelling between branches was added."], "known_error": "This method missed our pass mark against measurements at 300 K. For 11 impurities that give few free carriers, r²SCAN's added thermal resistivity is typically off by a factor of 1.6, either way, where the mark was 1.5. The worst three are off by 2.5 to 3, and the conductivity itself typically by 22%. Of 21 pairs of their samples that differ clearly, 15 are in the right order. A twelfth impurity gave no result. No interstitial is in that check. The change in the force constants is cut off beyond the nearest atoms, in every method alike. Against r²SCAN's own forces for a frozen sound wave, on ten dopants, that put the bonds' part of the scattering off by about 10% in the middle of the acoustic band, and by a typical factor of 1.5 (2.7 at worst) at the lowest frequencies tested, either way. Against published calculations of 12 defects, r²SCAN's added resistivity is within 40% for nine. For three shallow dopants it's about two to four times smaller than theirs, which we haven't explained."}, "results": {"r²SCAN": {"mean_conductivity_at_300_K_W_per_m_K": {"pure": 107, "1e17 per cm³": 107, "1e18 per cm³": 106, "1e19 per cm³": 97.2, "1e20 per cm³": 63.0, "1e21 per cm³": 23.2}, "defects_per_cm3_that_lower_it_by": {"a tenth": 1.1e+19, "half": 1.6e+20}, "with_1e20_defects_per_cm3": {"fall_at_300_K_percent": 41, "added_thermal_resistivity_at_300_K_m_K_per_kW": 6.6, "conductivity_at_300_K_with_part_of_the_scattering_W_per_m_K": {"the change of the bonds alone, as if the guest had no mass": 59.7}, "other_conductivities_W_per_m_K": {"at 200 K": {"pure": 195, "with_defects": 90.3}, "at 400 K": {"pure": 73.8, "with_defects": 48.9}, "at 600 K": {"pure": 44.3, "with_defects": 33.5}, "with boundaries that limit free paths to 20 nm, at 300 K": {"pure": 14.5, "with_defects": 12.1}, "with boundaries that limit free paths to 100 nm, at 300 K": {"pure": 37.5, "with_defects": 26.1}, "with boundaries that limit free paths to 1000 nm, at 300 K": {"pure": 76.3, "with_defects": 45.2}}, "below_which_half_of_the_heat_is_carried_by_relaxation_times_at_300_K": {"frequency_THz": {"pure": 3.4}, "free_path_nm": {"pure": 190}}, "mean_scattering_rates_of_phonons_at_300_K_per_ns": {"1 THz": {"by_the_defects": 0.13, "by_their_bonds_alone": 5.9, "in_the_pure_crystal": 2.7}, "1.5 THz": {"by_the_defects": 25, "by_their_bonds_alone": 1.6, "in_the_pure_crystal": 5.5}, "2 THz": {"by_the_defects": 8.1, "by_their_bonds_alone": 9.2, "in_the_pure_crystal": 6.9}, "3 THz": {"by_the_defects": 14, "by_their_bonds_alone": 39, "in_the_pure_crystal": 25}, "4 THz": {"by_the_defects": 54, "by_their_bonds_alone": 68, "in_the_pure_crystal": 40}, "6 THz": {"by_the_defects": 71, "by_their_bonds_alone": 42, "in_the_pure_crystal": 56}}}, "the_guest's_neighbours": [{"to": "1 P", "distance_Å": 1.58, "stretching_constant_eV_per_Å2": 30.8}, {"to": "1 Al", "distance_Å": 1.69, "stretching_constant_eV_per_Å2": 22.1}, {"to": "1 Al", "distance_Å": 2.99, "stretching_constant_eV_per_Å2": 0.5}, {"to": "1 Al", "distance_Å": 3.04, "stretching_constant_eV_per_Å2": 0.5}, {"to": "1 P", "distance_Å": 3.04, "stretching_constant_eV_per_Å2": 1.8}], "principal_stiffnesses_against_moving_that_atom_alone_eV_per_Å2": {"O": [0.6, 1.4, 59.5]}}, "HSE06": {"no_result": "In r²SCAN, its distortion in the large supercell is much like that in the small one, but turned or mirrored. So the force constants that HSE06 takes from r²SCAN don't fit its own, and no values are given."}, "PBEsol": {"no_result": "In r²SCAN, its distortion in the large supercell is much like that in the small one, but turned or mirrored. So the force constants that PBEsol takes from r²SCAN don't fit its own, and no values are given."}}, "structure": {"host": {"cell_in_Å": {"r²SCAN": {"a": 5.473}, "HSE06": {"a": 5.47}, "PBEsol": {"a": 5.471}}, "sites_in_r²SCAN": [["Al", "4a", 0.0, 0.0, 0.0], ["P", "4c", 0.25, 0.25, 0.25]], "starting_structure": "a measured one from the Crystallography Open Database"}, "the_guest's_place_in_r²SCAN_as_fractions_of_the_cell": [0.623, 0.389, 0.831], "nearby_atoms_in_r²SCAN_in_Å_from_the_guest_with_x_along_a_and_y_in_the_plane_of_a_and_b": [["O", 0.0, 0.0, 0.0], ["P", 0.96, -1.02, -0.72], ["Al", -0.91, 0.85, 1.14], ["Al", 2.2, 0.56, -1.94], ["P", -2.17, 2.1, -0.4], ["Al", -0.63, -2.26, -1.93], ["P", 0.67, 2.06, 2.39], ["Al", 2.16, -2.22, 0.91], ["P", -2.11, -0.74, 2.38], ["P", 0.7, 1.95, -3.15], ["P", -2.02, -0.76, -3.14], ["Al", -0.68, 3.33, -1.77], ["Al", -3.4, 0.62, -1.77], ["P", 3.41, 1.95, -0.44], ["Al", 2.04, 3.33, 0.93], ["P", -2.02, -3.48, -0.44], ["Al", -3.4, -2.1, 0.93], ["P", 3.41, -0.76, 2.29], ["P", 0.69, -3.48, 2.29]]}, "notes": {"on all the methods": ["These values are for this defect alone, spread at random, with no clusters or precipitates. The higher concentrations may be far more than the crystal can dissolve.", "Spin–orbit coupling is left out.", "In r²SCAN, the added resistivity at 1e20 per cm³ changes by 0.16% without the finest mesh of wavevectors, by relaxation times.", "In the small supercell, one k-point leaves a force of up to 0.11 eV/Å in r²SCAN on the structure that was relaxed with several. So the defect feels its periodic images strongly there, and the other methods' differences from r²SCAN are less sure.", "The pure crystal's own force constants and scattering rates were calculated once beforehand, in 86 core-hours, which the runs below leave out."], "on r²SCAN": ["The guest is held so loosely that it would move by 1.14 Å (root mean square) along its softest direction at 300 K, against 0.08 Å in the pure crystal. Harmonic force constants describe that poorly, so these values are rough.", "In the large supercell it relaxed to roughly a turned or mirrored copy of its structure in the small one, with an atom 0.53 Å away from its place there. So only the large supercell's force constants are used."]}, "run_times": ["r²SCAN relaxation in VASP, 7 runs (65 to 217 atoms): 581 to 1,764 s each on 32 vCPUs (AMD EPYC, Intel Xeon).", "r²SCAN relaxation in VASP (65 atoms): 68 s on 16 vCPUs (AMD EPYC).", "r²SCAN force constants in VASP, 2 runs (65 atoms): 377 to 1,618 s each on 16 vCPUs (AMD EPYC).", "the change in the force constants, and the supercell's stability, 4 runs: 1 to 3 s each on 4 vCPUs (AMD EPYC, Intel Xeon).", "r²SCAN force constants in VASP, 9 runs (217 atoms): 987 to 1,986 s each on 32 vCPUs (AMD EPYC, Intel Xeon).", "the T-matrix, and the Boltzmann equation in phono3py: 391 s on 16 vCPUs (AMD EPYC).", "the scattering's phase shifts, for any resonances: 88 s on 16 vCPUs (AMD EPYC).", "HSE06 relaxation in VASP (65 atoms): 784 s on 16 vCPUs (AMD EPYC).", "HSE06 force constants in VASP, 3 runs (65 atoms): 560 to 2,290 s each on 16 vCPUs (AMD EPYC).", "PBEsol relaxation in VASP (65 atoms): 268 s on 16 vCPUs (AMD EPYC).", "PBEsol force constants in VASP (65 atoms): 725 s on 16 vCPUs (AMD EPYC)."]}